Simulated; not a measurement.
{"formula": "YSc2Pt", "space_group": "Cmcm", "property": "optical response and colour of a metal", "method": {"name": "r²SCAN", "program": "dft", "known_error": "In our tests on 21 metals, its reflectance near 633 nm missed the measured one by 4 percentage points in the median, but by 19 to 28 in copper, TiN and AuAl₂, and in an earlier test by 38 in VN."}, "notes": ["The spectrum is that of independent particles, without local fields or spin–orbit coupling. The free electrons' damping isn't calculated, but taken as 0.1 eV. The transitions between bands are smeared by 0.1 eV, and their lifetimes, which would smooth peaks and dips, are left out.", "A reflectance is a flat surface's at normal incidence, and the colour is that of its mirror reflection in daylight. They and ε are means over polarisations. The film is free-standing and has that mean ε, and the sunlight is AM1.5G. The sphere is far smaller than the wavelength, and a value for a range is a mean over photon energy.", "The lowest plasmon is taken as the first energy at which ε₁ rises through zero with an ε₂ under 2, or under 5 if that zero is sharp. The strongest peak of energy loss can lie far higher. Over 8 eV ε₁ often grazes zero, so the plasmon can be many eV wide, and another zero could have counted. Its energy hasn't been tested against measurement."], "values": {"unscreened_plasma_energy_of_free_electrons_eV": 1.98, "least_unscreened_plasma_energy_over_polarisations_eV": 1.83, "polarisation_of_plasmon_and_onset": "along c", "lowest_plasmon_eV": 12.11, "interband_onset_eV": null, "reflectance_percent": {"450 nm": 43, "550 nm": 46, "633 nm": 50, "650 nm": 51}, "permittivity_at_633_nm": {"ε1": -0.37, "ε2": 15}, "interband_ε2": {"0.5 eV": 40, "0.75 eV": 27, "1 eV": 34, "1.25 eV": 29, "1.5 eV": 21, "2 eV": 15, "3 eV": 8.0, "5 eV": 8.1}, "plasmonic_quality_−ε1/ε2_at_633_nm": 0.02, "colour_CIELAB": {"L*": 74, "a*": 2, "b*": 4, "C*": 5}, "sunlight_absorbed_by_an_opaque_piece_percent": 48, "daylight_through_a_10_nm_film_percent": 33, "width_of_hyperbolic_range_eV": 0.0, "absorption_of_a_small_sphere_in_water_um2_per_um3": {"400 to 700 nm": 22, "700 to 1350 nm": 6.0}, "mean_interband_ε2_from_800_to_2500_nm": 29}, "structure": {"cell": {"a": 4.506, "b": 11.365, "c": 7.464}, "sites": [["Y", "4c", 0, 0.0516, 0.25], ["Sc", "8f", 0, 0.3434, 0.0449], ["Pt", "4c", 0, 0.799, 0.25]], "relaxed_in": "r²SCAN", "starting_structure": "a calculated one from the Alexandria database"}, "ground_state": {"method": "r²SCAN", "program": "dft", "energy_above_hull_meV_per_atom": 44, "magnetic_order": "none"}, "notes_on_the_results": {"notes": ["The free electrons' plasma energy is 1.98 eV (1.9 along a, 1.8 along b and 2.2 along c). The plasmon is given for light polarised along c, where the crystal conducts best. That polarisation's ε₁ first rises through zero at 0.54 eV, but with an ε₂ of 31 that is too damped to count as a plasmon. The lowest zero that is sharp, or has little loss, is the plasmon at 12.11 eV.", "Up to 8 eV, the mean ε₂ of the transitions between bands has local peaks of 8.9 at 4.1 eV and 6.2 at 7.0 eV. For light polarised along c, the ε₂ of the transitions between bands is already over 1 at 0.3 eV, the lowest energy that is looked at, so no onset is given. A clear window, in which it stays under 1 just above the plasmon, is looked for only where the plasmon lies under 5 eV.", "At 633 nm, by axis, ε is 4.0 + 19i along a, −2.2 + 12i along b and −2.9 + 13i along c. Depending on the polarisation, it reflects 50% along a, 49% along b and 52% along c, a contrast of 3 points.", "The absorption of a small sphere of it in water has no strong, clear peak between 0.5 and 5 eV, but rises to 55 μm² per μm³ by 5 eV. The sphere's plasmon needs ε₁ near −3.5 and a small ε₂.", "From 0.95 eV to 2.19 eV, ε₁ is negative for one polarisation and positive for another, and that is the widest of several such stretches. But to count as hyperbolic it has to be larger in size than ε₂ in both, and no such range is 0.05 eV wide. Within that stretch it comes nearest at 1.40 eV, where ε is 6.4 + 20i along a, −6.9 + 19i along b and −6.2 + 29i along c."]}, "run_times": {"this_property": ["r²SCAN single point with independent-particle optics (8 atoms, 320 k-points, 80-point k-mesh for the optics, 146 bands, k·p interpolation between the k-points): 83 s on 4 vCPUs (AMD EPYC)."]}}